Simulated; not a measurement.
{"formula": "Sr3ZnNb2O9", "space_group": "P-3m1", "property": "Seebeck coefficient against doping and temperature", "of": {"carriers": "electrons"}, "method": {"name": "Boltzmann equation at a constant relaxation time, on r²SCAN's bands with spin–orbit coupling", "program": "The DFT code and BoltzTraP2 26.3.1", "known_error": "In our only tests with gaps over 1 eV in r²SCAN, on three oxides and TiCoSb, whose gaps reach 2.2 eV, it fell short of all 14 measured coefficients, typically by a third."}, "notes": ["BoltzTraP2 interpolated the bands from 249 k-points that symmetry leaves distinct, and misses further points near the edges by about 5 meV.", "Each mass is that of one parabolic band with as many electrons and the same conductivity or Seebeck coefficient.", "The values without an axis are for grains of all orientations side by side.", "While one sign of carrier conducts, the coefficient depends on how the relaxation time changes with energy, and not on its length. The second set of values has scattering in proportion to the density of states, which in doped crystals missed measurements by more, nearly always falling short, and sometimes had the wrong sign.", "Doping only moves the Fermi level in the static crystal's bands, which is crude at 10²¹ per cm³. Phonon drag and polarons are left out, and whether the crystal can be so doped or so heated isn't calculated.", "The remaining notes are on the crystal's structure and ground state.", "In a wide-gap oxide of Ti, V, Nb, Ta, Mo or W, the gap in r²SCAN is typically 0 to 15% below the measured edge of absorption, by our tests."], "values": {"net_doping_per_cm3": [1e+18, 1e+19, 1e+20, 1e+21], "seebeck_coefficient_microvolt_per_K": {"300 K": [-491, -297, -139, -92], "600 K": [-650, -454, -275, -151], "900 K": [-748, -550, -358, -191]}, "seebeck_coefficient_with_scattering_by_density_of_states_microvolt_per_K": {"300 K": [-418, -226, -64, -17], "600 K": [-526, -329, -146, -45], "900 K": [-609, -411, -221, -86]}, "seebeck_coefficient_by_axis_microvolt_per_K": {"a": {"300 K": [-491, -297, -138, -92], "600 K": [-650, -454, -275, -154], "900 K": [-751, -553, -362, -197]}, "c": {"300 K": [-492, -298, -141, -92], "600 K": [-651, -455, -274, -142], "900 K": [-736, -538, -346, -172]}}, "conductivity_over_relaxation_time_1e18_per_ohm_m_s": {"300 K": [0.028, 0.27, 2.4, 19], "600 K": [0.022, 0.22, 2.1, 19], "900 K": [0.019, 0.19, 1.9, 18]}, "conductivity_over_relaxation_time_by_axis_1e18_per_ohm_m_s": {"a": {"300 K": [0.031, 0.31, 2.8, 22], "600 K": [0.025, 0.25, 2.4, 21], "900 K": [0.022, 0.22, 2.2, 20]}, "c": {"300 K": [0.02, 0.19, 1.7, 15], "600 K": [0.016, 0.16, 1.6, 14], "900 K": [0.014, 0.14, 1.4, 12]}}, "fermi_level_above_the_conduction_band_bottom_eV": {"300 K": [-0.08, -0.02, 0.07, 0.21], "600 K": [-0.23, -0.12, 0.01, 0.19], "900 K": [-0.43, -0.25, -0.07, 0.15]}, "conductivity_mass_in_electron_masses": {"300 K": [1.0, 1.0, 1.2, 1.5], "600 K": [1.3, 1.3, 1.3, 1.5], "900 K": [1.4, 1.5, 1.5, 1.6]}, "seebeck_mass_in_electron_masses": {"300 K": [0.98, 1.0, 1.2, 3.3], "600 K": [1.7, 1.7, 1.9, 3.1], "900 K": [2.4, 2.4, 2.5, 3.0]}, "highest_power_factor_over_relaxation_time_1e10_W_per_m_K2_s": {"300 K": 16, "600 K": 43, "900 K": 64}, "doping_at_that_power_factor_per_cm3": {"300 K": 1e+21, "600 K": 1e+21, "900 K": 1e+21}, "seebeck_coefficient_at_that_power_factor_microvolt_per_K": {"300 K": -92, "600 K": -151, "900 K": -191}, "with_a_coefficient_of_at_least_100_microvolt_per_K": {"highest_power_factor_over_relaxation_time_1e10_W_per_m_K2_s": {"300 K": 12}, "doping_at_that_power_factor_per_cm3": {"300 K": 6e+20}, "seebeck_coefficient_at_that_power_factor_microvolt_per_K": {"300 K": -100}}, "gap_of_these_bands_eV": 3.24}, "structure": {"cell": {"a": 5.671, "c": 6.971}, "sites": [["Sr", "1a", 0, 0, 0], ["Sr", "2d", "1/3", "2/3", 0.3349], ["Zn", "1b", 0, 0, 0.5], ["Nb", "2d", "1/3", "2/3", 0.8208], ["O", "3e", 0.5, 0, 0], ["O", "6i", 0.1697, 0.8303, 0.6733]], "relaxed_in": "r²SCAN", "starting_structure": "a calculated one from the Materials Project"}, "ground_state": {"method": "r²SCAN", "program": "dft", "energy_above_hull_meV_per_atom": 0, "magnetic_order": "none"}, "notes_on_the_results": {"notes": ["The bands have a gap of 3.24 eV, against a gap of 3.27 eV without spin–orbit coupling.", "Within 0.3 eV of their bottom, the conduction bands have minima at Γ (one valley), at Γ (one valley, 0.17 eV higher) and at Γ (one valley, 0.23 eV higher).", "The highest power factor is sought among the dopings of 10¹⁷ to 10²¹ per cm³ that give the coefficient the carriers' own sign, and leave the Fermi level within 0.5 eV of the gap. At 300, 600 and 900 K it is still rising at one of those limits. At 300 K its coefficient is under 100 μV/K in size, so the carriers' own conduction of heat would leave a poor thermoelectric."]}, "run_times": {"this_property": ["r²SCAN+SOC single point with band energies, 3 runs (15 atoms, 4×4×4 k-mesh): from 15 s (bands at 31 k-points) to 48 s (bands at 182 k-points) on 16 vCPUs (AMD EPYC), summing to 82 s.", "BoltzTraP2, band interpolation and Boltzmann transport (15 atoms, 14 bands, 249 irreducible k-points): 6 s on 4 vCPUs (AMD EPYC).", "BoltzTraP2, band interpolation and search for valleys (15 atoms, 14 bands, 249 irreducible k-points): 3 s on 4 vCPUs (AMD EPYC).", "Together these used 22 vCPU-minutes."]}}